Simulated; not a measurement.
{"what": "The least recoil energy that knocks O off a surface, as in sputtering and in the ion step of plasma atomic layer etching", "surface": "bare MgO(100), then modified (O replaced by 2 F: 16 in the cell, or 11.4 per nm²)", "kick": "It's given to the O atom, along the outward normal.", "series": "Other records change the material, its ending, the modifier, its coverage, the kicked atoms or the angle.", "method": "Born–Oppenheimer molecular dynamics in plane-wave PAW DFT, with r²SCAN in VASP, a cutoff of 400 eV and no dipole correction. It has Γ alone, Gaussian smearing of 0.08 eV, whose free energy it follows, and the PAW files F, Mg and O.", "search": "The kicked atoms are given one common velocity, and the rest start still, at 0 K. Velocity Verlet moves them on VASP's forces, with no thermostat and a time step that keeps each move under about 0.1 Å. As bonds stretch, the electrons are solved again from spin-polarised starts, and a lower state is taken. A trial near the threshold then goes back to about where that state became the lower. The energy that it still gains is added to the outward motion of the kicked atoms and their ligands. A trial ends once the leading atom has turned back, or has come clear, with whatever it carries, by 2.5 Å more than the covalent radii's sum and at least 4 Å, or by 0.8 Å less once it's over the whole slab and pulled by under 0.2 eV/Å. One that does neither in 1.6 ps or 700 steps, or that nears the slab's next image, counts as not leaving. One that is clear counts as leaving if it has energy to spare. That is its kinetic energy along the normal, less the binding that remains and the numerical drift of the total energy, of which a hot molecule, or one with atoms that weren't kicked, is charged only its rise's share. The binding comes from the slab and the fragment calculated apart, each neutral and as it stands. Kicks are tried until one that takes it off and one that doesn't lie within 6%. That assumes that a stronger kick never does less, which can fail where the atom runs into others or can take them with it. Where that seemed likely, a weaker kick was tried too.", "limits": "This is one site and one direction, and counts only the first flight. What leaves is taken to be neutral, and the electrons stay in their lowest state that was found. Their total spin is free to change, which a real flight may be too quick for, and would then cost more. There are no vibrations, which would spread the threshold, and no spin–orbit coupling, which would lower it for a heavy open-shell atom. It isn't the ion energy at which sputtering begins, since an ion passes on only part of its energy, and that has to be turned outwards.", "check_against_measurements": "Three thresholds in r²SCAN were checked against electron-beam damage. A threshold's largest part is the energy to free an atom, which was checked by 24 elements' cohesive energies, without zero-point or spin–orbit terms. In r²SCAN those are a mean of 0.36 eV (6%) off, and the differences between elements 0.51 eV (25%), of which 94% have the right sign. The three thresholds meet the marks that were set beforehand, and those differences miss theirs, of 20%. Neither check has a surface of this sort, so it's unchecked.", "slab": "Mg₄₈F₃₂O₃₂, over 141 Å². The slab was cut from the bulk crystal, with 3 planes, of which the lowest is held. Its back is bare and relaxed. The modified layer is the lowest, in r²SCAN+rVV10 in our DFT code, of those that learned potentials proposed after 35,708 trial structures. A plasma leaves a layer that is less ordered, and often thicker. Its lattice is r²SCAN+rVV10's, from our DFT code. Its free atoms were relaxed in r²SCAN in VASP, to a largest force of 0.04 eV/Å.", "threshold_in_r²SCAN": {"eV": 13.6, "between_eV": [13.25, 13.98], "found": "as the middle of those two kicks, to within 2.7%", "the_O_leaves_just_above_it_as": "O", "ratio_to_the_frozen_removal_energy": 1.39}, "the_kicked_atoms": {"about": "In r²SCAN, before the kick. Bonds are judged by distance, up to 1.25 times the covalent radii's sum, but none is counted between a compound's cations, and only one for an H on a non-metal. Bader's charges scatter by about 0.1 e between like atoms.", "kicked_mass_Da": 16.0, "depth_of_the_O_under_the_highest_atom_Å": 2.09, "bonds_to_the_rest_Å": {"O–Mg": [1.95, 1.96, 1.97, 2.06]}, "in_the_way": "Going straight, a kicked O would pass 1.71 Å from Mg 42. They're 1.96 Å apart at rest, and their covalent radii sum to 2.07. So it probably has to squeeze past, and the threshold may not be a measure of its bonds alone.", "Bader_charges_e": {"the_kicked_O": -1.61, "mean_of_the_atoms_that_hold_it": {"Mg": 1.69}}, "the_slab's_gap_on_these_k_points_eV": 4.35}, "frozen_removal_energy": {"about": "The energy to take the kicked atoms far away with every atom frozen, theirs and the slab's, as single points on the r²SCAN structure. The slab and the free atoms are each neutral, and each the lowest that a few starting spins led to. The other methods start from r²SCAN's electronic states, and only rVV10 has long-range dispersion. Nothing relaxes, so it's more than a desorption energy.", "eV": {"r²SCAN": 9.77, "r²SCAN+rVV10": 9.84, "PBEsol": 9.76, "RPBE": 8.97, "HSE06": 9.29}, "the_methods": "agree that it costs energy", "spread_eV": 0.86, "spread_%_of_r²SCAN's": 8.8, "moments_in_r²SCAN_μB": {"free O": 2, "the slab that is left": 0.0}}, "trials_in_r²SCAN": [{"kick_eV": 13.25, "outcome": "the O turned back", "after_fs": 195, "steps_calculated": 97, "highest_rise_Å": 5.34, "gained_by_changes_of_spin_state_eV": 0.06, "drift_of_the_total_energy_%_of_the_kick": 0.6}, {"kick_eV": 13.98, "outcome": "O leaves", "after_fs": 100, "steps_calculated": 79, "highest_rise_Å": 5.98, "kinetic_energy_along_the_normal_eV": 0.98, "binding_that_remains_eV": 0.7, "spare_eV": 0.23, "drift_of_the_total_energy_%_of_the_kick": 0.4}], "least_energy_of_a_particle_that_could_give_the_kick": {"about": "By the kinematics of one elastic head-on collision, from the r²SCAN threshold. They hold only for one direct hit from behind the atom, as by an electron that has crossed a thin foil, and aren't thresholds for a plasma's ions.", "an_ion_eV": {"He": 21.3, "Ne": 13.8, "Ar": 16.7, "Kr": 25.3, "Xe": 35.2}, "an_electron_keV": 91.1}, "tests_of_the_method": {"The frozen removal energy in r²SCAN on a shifted 2×2 mesh": {"eV": 9.8, "difference_eV": 0.03, "difference_%": 0.3}}, "structure": {"about": "In Å, with atoms counted from 0.", "cell": [[11.866, 0.0, 0.0], [0.0, 11.866, 0.0], [0.0, 0.0, 20.5]], "symbols": ["Mg", "Mg", "Mg", "Mg", "Mg", "Mg", "Mg", "Mg", "Mg", "Mg", "Mg", "Mg", "Mg", "Mg", "Mg", "Mg", "O", "O", "O", "O", "O", "O", "O", "O", "O", "O", "O", "O", "O", "O", "O", "O", "Mg", "Mg", "Mg", "Mg", "O", "O", "O", "Mg", "Mg", "Mg", "Mg", "O", "F", "F", "F", "F", "F", "F", "Mg", "Mg", "Mg", "Mg", "O", "O", "O", "Mg", "Mg", "Mg", "Mg", "O", "F", "F", "F", "F", "F", "F", "F", "F", "Mg", "Mg", "Mg", "Mg", "O", "O", "O", "Mg", "Mg", "Mg", "Mg", "O", "F", "F", "F", "F", "F", "F", "F", "F", "Mg", "Mg", "Mg", "Mg", "O", "O", "O", "Mg", "Mg", "Mg", "Mg", "O", "F", "F", "F", "F", "F", "F", "F", "F", "F", "F"], "positions": [[11.847, 11.859, 2.04], [11.847, 2.96, 2.04], [11.847, 5.926, 2.04], [11.847, 8.892, 2.04], [2.948, 11.859, 2.04], [2.948, 2.96, 2.04], [2.948, 5.926, 2.04], [2.948, 8.892, 2.04], [5.915, 11.859, 2.04], [5.915, 2.96, 2.04], [5.915, 5.926, 2.04], [5.915, 8.892, 2.04], [8.881, 11.859, 2.04], [8.881, 2.96, 2.04], [8.881, 5.926, 2.04], [8.881, 8.892, 2.04], [1.464, 1.476, 2.0], [1.464, 4.442, 2.0], [1.464, 7.408, 2.0], [1.464, 10.375, 2.0], [4.431, 1.476, 2.0], [4.431, 4.442, 2.0], [4.431, 7.408, 2.0], [4.431, 10.375, 2.0], [7.397, 1.476, 2.0], [7.397, 4.442, 2.0], [7.397, 7.408, 2.0], [7.397, 10.375, 2.0], [10.364, 1.476, 2.0], [10.364, 4.442, 2.0], [10.364, 7.408, 2.0], [10.364, 10.375, 2.0], [1.432, 1.381, 4.176], [1.415, 4.53, 4.121], [4.471, 1.39, 4.113], [4.471, 4.576, 4.343], [11.858, 11.868, 4.063], [11.841, 2.961, 4.184], [2.941, 11.856, 4.069], [13.801, 13.264, 8.038], [11.764, 3.01, 6.32], [5.268, 12.066, 7.26], [2.864, 4.525, 7.373], [4.57, 4.502, 6.4], [13.401, 10.066, 6.056], [13.319, 13.376, 6.143], [4.525, 13.412, 6.064], [5.992, 13.871, 8.083], [12.93, 5.582, 8.085], [2.694, 3.033, 8.485], [1.432, 7.314, 4.176], [1.415, 10.463, 4.121], [4.471, 7.323, 4.114], [4.471, 10.508, 4.342], [11.858, 17.801, 4.063], [11.842, 8.894, 4.185], [2.941, 17.789, 4.069], [13.801, 19.197, 8.039], [11.764, 8.943, 6.321], [5.268, 17.999, 7.262], [2.865, 10.457, 7.373], [4.57, 10.433, 6.399], [2.954, 8.87, 4.055], [13.4, 16.0, 6.056], [13.319, 19.308, 6.143], [4.525, 19.345, 6.065], [5.993, 19.802, 8.084], [12.929, 11.515, 8.085], [2.694, 8.965, 8.486], [3.521, 12.123, 8.23], [7.365, 1.381, 4.176], [7.348, 4.53, 4.121], [10.404, 1.39, 4.113], [10.403, 4.576, 4.342], [17.791, 11.868, 4.063], [17.774, 2.961, 4.185], [8.874, 11.856, 4.069], [19.733, 13.264, 8.039], [17.696, 3.011, 6.321], [11.201, 12.066, 7.261], [8.797, 4.525, 7.372], [10.503, 4.501, 6.399], [8.886, 2.937, 4.055], [19.332, 10.069, 6.055], [19.253, 13.375, 6.143], [10.458, 13.412, 6.065], [11.925, 13.87, 8.084], [18.864, 5.582, 8.082], [8.626, 3.033, 8.486], [9.454, 6.19, 8.231], [7.365, 7.314, 4.175], [7.348, 10.463, 4.121], [10.404, 7.323, 4.114], [10.404, 10.508, 4.342], [17.791, 17.801, 4.063], [17.774, 8.894, 4.184], [8.873, 17.789, 4.069], [19.735, 19.197, 8.037], [17.697, 8.943, 6.32], [11.202, 17.998, 7.26], [8.797, 10.458, 7.372], [10.503, 10.434, 6.4], [8.886, 8.87, 4.055], [19.333, 15.999, 6.055], [19.253, 19.312, 6.142], [10.458, 19.345, 6.065], [11.925, 19.802, 8.084], [18.861, 11.515, 8.086], [8.626, 8.966, 8.485], [9.453, 12.123, 8.231], [2.954, 2.937, 4.055], [3.521, 18.056, 8.232]], "held_atoms": [0, 1, 2, 3, 4, 5, 6, 7, 8, 9, 10, 11, 12, 13, 14, 15, 16, 17, 18, 19, 20, 21, 22, 23, 24, 25, 26, 27, 28, 29, 30, 31], "kicked_atoms": [43], "direction_of_the_kick": [0, 0, 1], "moves_of_over_0.2_Å_by_the_end_of_the_trial_at_13.98_eV": {"Mg 35": [0.02, -0.07, -0.2], "Mg 42": [-0.42, 0.0, 0.7], "O 43": [1.47, -0.26, 5.98], "F 47": [0.02, -0.18, 0.25], "F 48": [-0.24, 0.27, 0.35], "F 49": [-0.44, -0.11, 0.53], "Mg 52": [0.0, -0.07, 0.19], "Mg 57": [-0.21, 0.2, 0.1], "Mg 59": [0.03, 0.06, 1.16], "F 63": [0.11, 0.04, 0.37], "F 65": [0.27, -0.3, 0.22], "F 66": [0.21, -0.01, 0.35], "F 68": [-0.15, 0.15, 0.08], "Mg 78": [-0.02, 0.01, 0.45], "F 87": [0.22, 0.08, 0.15], "Mg 97": [0.21, 0.13, -0.04], "F 104": [0.15, 0.17, -0.02], "F 106": [-0.2, 0.17, -0.07], "F 111": [-0.25, 0.16, 0.29]}}, "run_times": ["r²SCAN relaxation in VASP (112 atoms): 212 s on 32 vCPUs (AMD EPYC).", "single point in VASP (r²SCAN), 5 runs (111 to 112 atoms): 54 to 463 s each on 32 vCPUs (AMD EPYC, Intel Xeon).", "single points of a free atom or molecule in VASP, in several spin states (r²SCAN) (1 atoms): 37 s on 16 vCPUs (AMD EPYC).", "a leg of a r²SCAN trajectory in VASP, 7 runs (112 atoms): 1,202 to 5,242 s each on 32 vCPUs (AMD EPYC, Intel Xeon).", "single points in VASP (r²SCAN, r²SCAN+rVV10, PBEsol, RPBE), 2 runs (111 to 112 atoms): 99 to 139 s each on 32 vCPUs (AMD EPYC).", "single points of a free atom or molecule in VASP, in several spin states (r²SCAN, r²SCAN+rVV10, PBEsol, RPBE) (1 atoms): 45 s on 16 vCPUs (AMD EPYC).", "r²SCAN single point in VASP, with Bader's charges by critic2 (112 atoms): 94 s on 32 vCPUs (AMD EPYC).", "single points in VASP (r²SCAN, HSE06), 2 runs (111 to 112 atoms): 345 to 348 s each on 32 vCPUs (AMD EPYC).", "single points of a free atom or molecule in VASP, in several spin states (r²SCAN, HSE06) (1 atoms): 55 s on 16 vCPUs (AMD EPYC)."]}